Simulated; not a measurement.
{"formula": "VCoAs", "space_group": "Pnma", "property": "orbital make-up of the electronic states", "method": {"name": "r²SCAN, with Löwdin's projections of the states", "program": "our DFT code", "known_error": "In our tests on 61 crystals, our DFT code and VASP agreed within 0.05 eV on a centre and 1 point on a share nine times in ten, but another choice of orbitals often changes a share by 10 to 60% of itself, and typically moves a centre by 0.1 eV, or by 0.3 for an early metal's d and 0.7 for a metal's p."}, "notes": ["Our DFT code projects the states on free atoms' orbitals, made orthogonal by Löwdin's method, and our own script averages over energy, so counts and shares are approximate.", "A shell's centre is the mean energy of the middle 80% of its filled states, over all its element's atoms, and its marks are the means around their 10% and 90% points. Its count includes its share of the bonds, so a formally empty shell has one too.", "Energies are from the valence-band top, and states are counted down to −12 eV, or −17 for V 3d, As 4s and As 4p. A shell may have gaps between its marks, so its centre is a mean and needn't be a level. Weight in a distant band can pull a mark far out, and the centre too.", "The shares of the highest filled and the lowest empty state are means over any states that are degenerate with them. Those within 0.3 eV can differ, since a flatter band nearby can outweigh that state.", "The rest of the states lies in shells that aren't named, such as most elements' outer s, or in no orbital, as between the atoms. Most metals' empty p shells aren't projected on, so their neighbours' counts and shares take in part of that weight.", "The remaining notes are on the crystal's structure and ground state.", "r²SCAN can choose the wrong magnetic order, or give one to a crystal that really has none."], "caution": "The crystal's structure or ground state is in some doubt; see the notes after the results.", "structure": {"cell": {"a": 6.032, "b": 3.73, "c": 6.866}, "sites": [["V", "4c", 0.0241, 0.25, 0.1793], ["Co", "4c", 0.1406, 0.25, 0.5601], ["As", "4c", 0.2629, 0.25, 0.8767]], "relaxed_in": "r²SCAN", "starting_structure": "a calculated one from the Materials Project"}, "values": {"filled_shells": {"V 3d": {"electrons_per_atom": 4.0, "centre_eV": -1.86, "lower_mark_eV": -5.3, "upper_mark_eV": -0.4}, "Co 3d": {"electrons_per_atom": 8.0, "centre_eV": -2.05, "lower_mark_eV": -4.4, "upper_mark_eV": -0.8}, "As 4s": {"electrons_per_atom": 1.5, "centre_eV": -12.76, "lower_mark_eV": -13.6, "upper_mark_eV": -9.8}, "As 4p": {"electrons_per_atom": 3.8, "centre_eV": -5.14, "lower_mark_eV": -7.0, "upper_mark_eV": -2.8}}, "shares_within_0.3_eV_of_the_valence_band_top_percent": {"V 3d": 56, "Co 3d": 34, "As 4p": 5, "As 4s": 1, "the rest": 4}, "shares_within_0.3_eV_of_the_conduction_band_bottom_percent": {"V 3d": 46, "Co 3d": 43, "As 4p": 8, "the rest": 2}, "shares_of_the_highest_filled_state_percent": {"V 3d": 63, "Co 3d": 26, "As 4p": 2, "As 4s": 1, "the rest": 8}, "shares_of_the_lowest_empty_state_percent": {"V 3d": 44, "Co 3d": 42, "As 4p": 13, "the rest": 1}}, "ground_state": {"method": "r²SCAN", "program": "our DFT code", "energy_above_hull_meV_per_atom": 0, "magnetic_order": "antiferromagnetic"}, "notes_on_the_results": {"notes": ["The remaining notes are on the crystal's structure and ground state.", "Learned potentials relaxed some other structures of this formula and put them higher, and DFT didn't calculate them, so one may still be lower.", "Calculated moments can open a gap as narrow as this crystal's in one that is really a metal, as r²SCAN's do in TaSe₂, though a real gap may also be wider."]}, "run_times": {"this_property": ["Our DFT code, r²SCAN single point with density of states (12 atoms, 200 k-points, 1,080-point k-mesh for the density of states, spin-polarised): 2.0 min on 16 vCPUs (AMD EPYC)."]}}